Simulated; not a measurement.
{"formula": "LiYPtSn", "space_group": "F-43m", "property": "relaxed structure and formation energy", "method": {"name": "r²SCAN", "program": "our DFT code", "known_error": "On alloys and other crystals with few anions or none in our tests, it missed measured formation enthalpies by 0.05 eV per atom and volumes by 1.5% on average. Its competing phases and elements may have used any of our builds. Put on one zero, their energies agreed within 0.13 meV per atom in nine of ten, but about one magnetic run in fifty ended in another state."}, "notes": ["A learned potential took the relaxation's first steps, and DFT finished it. No distortion of lower symmetry was looked for, except any that an order of spins or orbitals brings, so the crystal may be unstable against one.", "The values with spin–orbit coupling rest on a further run, with no atom moved. All the others leave it out. In our tests on six compounds, our DFT code and VASP differed by 0.01 eV per atom on average in the coupling's effect on the formation energy.", "The hull is built from a list of measured and predicted phases of these elements, in the same method. Most of those were relaxed by a learned potential and then loosely by DFT, which in a few left the potential's cell as it was.", "In our tests the cohesive energies of 22 transition metals missed by 0.4 eV per atom on average, and a compound carries its elements' errors in proportion.", "Our list of phases has no other structure of this formula, so none was compared.", "In an intermetallic compound, boride, carbide or silicide of a transition metal, the gap in r²SCAN can be too wide as well as too narrow."], "structure": {"cell": {"a": 6.704}, "sites": [["Li", "4a", 0, 0, 0], ["Y", "4c", 0.25, 0.25, 0.25], ["Pt", "4b", 0.5, 0.5, 0.5], ["Sn", "4d", 0.75, 0.75, 0.75]], "relaxed_in": "r²SCAN", "before_relaxation": {"source": "a calculated one from the Open Quantum Materials Database", "space_group": "F-43m", "cell": {"a": 6.729}, "sites": [["Li", "4a", 0, 0, 0], ["Y", "4c", 0.25, 0.25, 0.25], ["Pt", "4b", 0.5, 0.5, 0.5], ["Sn", "4d", 0.75, 0.75, 0.75]]}}, "values": {"formation_energy_eV_per_atom": -0.991, "energy_above_hull_meV_per_atom": 0, "cohesive_energy_eV_per_atom": 4.65, "band_gap_eV": 0.82, "gap_is_direct": false, "least_direct_gap_eV": 1.45, "density_g_per_cm3": 9.03, "volume_Å3_per_atom": 18.83, "magnetic_order": "none", "formation_energy_with_spin_orbit_eV_per_atom": -0.979, "band_gap_with_spin_orbit_eV": 0.85, "least_direct_gap_with_spin_orbit_eV": 1.36, "dimensions_of_bonding": 3, "is_polar": false, "nearest_neighbours_Å": {"Li–Sn": 2.9, "Li–Y": 2.9, "Y–Pt": 2.9}, "neighbours": {"Li": "4 Y at 2.90 Å, 4 Sn at 2.90 Å and 6 Pt at 3.35 Å", "Y": "4 Pt at 2.90 Å, 4 Li at 2.90 Å and 6 Sn at 3.35 Å", "Pt": "4 Y at 2.90 Å, 4 Sn at 2.90 Å and 6 Li at 3.35 Å", "Sn": "4 Li at 2.90 Å, 4 Pt at 2.90 Å and 6 Y at 3.35 Å"}, "lowest_mixture_of_other_formulas": [{"formula": "YPtSn", "space_group": "P-62m", "share_of_atoms": 0.5, "formation_energy_eV_per_atom": -1.183, "structure_is_by_analogy": true}, {"formula": "Li3Sn", "space_group": "R-3m", "share_of_atoms": 0.333, "formation_energy_eV_per_atom": -0.432, "structure_is_from": "our own calculations"}, {"formula": "YPt", "space_group": "Pnma", "share_of_atoms": 0.167, "formation_energy_eV_per_atom": -1.351, "structure_is_from": "the Materials Project"}], "energy_above_that_mixture_meV_per_atom": -31}, "notes_on_the_results": {"notes": ["The formation energy is relative to bcc Li, hcp Y (ferromagnetic in r²SCAN, unlike the real metal; the moments lower that metal by about 40 meV per Y atom), fcc Pt and grey Sn.", "The relaxed crystal is itself among the listed phases, one from OQMD.", "No moments survive from a start with parallel spins.", "The band gap is indirect, from a point near k = (0.25, 0.25, 0) to X. The least direct gap lies at a point near k = (0.25, 0.19, 0). Here k is in the reciprocal axes of the conventional cell."]}, "run_times": {"relaxation_and_ground_state": ["The learned potential PET-MAD, first guess at the structure, which DFT may not use (4 atoms): 21 s on 4 vCPUs (AMD EPYC).", "Our DFT code, r²SCAN single point, 3 runs (4 atoms): from 4 s (8×8×8 k-mesh) to 5 s (6×6×6 k-mesh) on 4 vCPUs (AMD EPYC), summing to 14 s.", "Our DFT code, r²SCAN relaxation (4 atoms, 6×6×6 k-mesh, 4 steps): 3 s on 4 vCPUs (AMD EPYC).", "Our DFT code, r²SCAN single point with band energies, 3 runs (4 atoms, 7×7×7 k-mesh): from 6 s (bands at 28 k-points) to 7 s (bands at 15 k-points) on 4 vCPUs, summing to 20 s.", "Our DFT code, r²SCAN+SOC single point with band energies (4 atoms, 6×6×6 k-mesh, bands at 10 k-points): 9 s on 4 vCPUs (AMD EPYC).", "Together these used 4.5 vCPU-minutes."]}}